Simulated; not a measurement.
{"formula": "LuP3O9", "space_group": "Cc", "property": "lattice thermal conductivity", "of": {"temperature_K": 600}, "method": {"name": "the phonons' Boltzmann equation with three-phonon, four-phonon and isotope scattering, and wave-like tunnelling between branches, on forces from r²SCAN", "program": "The DFT code, phono3py 4.13 and FourPhonon 1.3, with our own scripts for the force constants", "known_error": "In our tests near 300 K, some in PBEsol, crystals that were too anharmonic for this method or had imaginary modes came out at 0.3 to 4 times the measured value."}, "notes": ["The crystal is taken as perfectly ordered, and any mixing of its elements on one kind of site, as in a solid solution, would usually lower the conductivity, and greatly if their masses differ widely.", "An element's sites are numbered in the order in which the structure lists them.", "Wavevectors q are in the reciprocal axes of the conventional cell.", "The remaining notes are on the crystal's structure and ground state.", "The gap in r²SCAN is typically 20 to 30% too narrow, by our tests."], "caution": "Some of these results are doubtful; see the notes after them.", "structure": {"cell": {"a": 14.032, "b": 6.687, "c": 9.972, "beta": 127.51}, "sites": [["Lu", "4a", 0, 0.2338, 0], ["P", "4a", 0.1499, 0.4129, 0.8336], ["P", "4a", 0.2574, 0.0778, 0.773], ["P", "4a", 0.3497, 0.3951, 0.6651], ["O", "4a", 0.0626, 0.3226, 0.8542], ["O", "4a", 0.1024, 0.4863, 0.1709], ["O", "4a", 0.1359, -0.0075, 0.1275], ["O", "4a", 0.2291, 0.4289, 0.4798], ["O", "4a", 0.2476, 0.2489, 0.876], ["O", "4a", 0.3213, 0.1828, 0.7037], ["O", "4a", 0.3441, 0.0718, 0.3988], ["O", "4a", 0.3633, 0.4531, 0.285], ["O", "4a", 0.4524, 0.3716, 0.6594]], "relaxed_in": "r²SCAN", "starting_structure": "a calculated one from the Materials Project"}, "values": {"conductivity_W_per_m_K": null}, "ground_state": {"method": "r²SCAN", "program": "dft", "energy_above_hull_meV_per_atom": 11, "magnetic_order": "none"}, "notes_on_the_results": {"notes": ["The conductivity isn't settled, since the calculation gives its phonons a mean width of 13.5% of their frequencies, which is too wide for the method, whose limit is 8%. That width may be the method's error, since the crystal has stiff bonds, with phonons up to 1325 cm⁻¹, and where such bonds swing, as in a molecular ion, this method can overstate four-phonon scattering. Without four-phonon scattering, whose calculated rates are unsure once they are so high, the mean width would be 4.8%. The fitted force constants give no imaginary phonon.", "The solution itself came to 0.87 W/(m K), as a mean over directions. That and the figures below may be far off, and count as no values. In our tests, crystals that were too anharmonic mostly came out at 0.4 to 0.9 times their measured conductivities, but CuI at 4 times. The force constants were fitted to the forces in 142 randomly displaced supercells, with Born charges found by perturbation theory with r²SCAN.", "By direction, the solution came to 0.88 W/(m K) along a, 0.82 along b and 1.05 along c, and its principal values are 0.74, 0.82 and 1.05. The lowest lies 5° from the normal to b and c.", "The heat capacity is 2.45 MJ/(m³ K). In displacements as large as classical thermal motion's, the cubic forces are 18% of the harmonic ones. The strongest bonds set that figure, which says little of a loosely held atom. Over all the modes, most of which carry little heat, the phonons' widths are on average 13.5% of their frequencies, and would be 4.8% without four-phonon scattering. Four-phonon collisions make 52% of the scattering of those that carry the heat.", "Half of the heat is carried by phonons below 50 cm⁻¹, and nine tenths below 713, in a spectrum that reaches 1325 and whose widest gap runs from 780 to 941. Half is carried by free paths of over 0.89 nm, in modes that hold 1.0% of the heat capacity. Half is carried by phonons that are faster than 1.9 km/s, and half by those that live longer than 0.53 ps. These medians follow whichever modes still carry the heat, so more scattering can raise them.", "By frequency, in steps of 100 cm⁻¹ from zero, the shares of the heat are 61, 6, 3, 5, 9, 3, 2, 4, 0 and 3%, with 5% above 1000. By branch, counted from the lowest at each wavevector, the first 6 carry 19, 18, 16, 2, 2 and 1%, and the other 72 together 42%.", "These are the 8 modes with the largest shares of the heat on this mesh of 210 wavevectors, each with its number of equivalent wavevectors, its frequency, speed and lifetime, and their joint share: branch 3 at q = (0, 0, 1/5), ×2, 33 cm⁻¹, 3.7 km/s, 3.4 ps, 4.6%; branch 3 at q = (1/3, 0, −1/5), ×2, 43 cm⁻¹, 4.3 km/s, 2.4 ps, 4.2%; branch 2 at q = (0, 1/7, 0), ×2, 25 cm⁻¹, 3.3 km/s, 4.5 ps, 4.0%; branch 1 at q = (0, 1/7, 0), ×2, 21 cm⁻¹, 2.9 km/s, 5.4 ps, 3.6%; branch 1 at q = (1/3, 0, −1/5), ×2, 20 cm⁻¹, 2.2 km/s, 6.6 ps, 3.0%; branch 3 at q = (1/3, 0, 0), ×2, 39 cm⁻¹, 3.6 km/s, 2.2 ps, 2.8%; branch 1 at q = (0, 0, 1/5), ×2, 23 cm⁻¹, 2.8 km/s, 3.3 ps, 2.6%; branch 2 at q = (0, 1/7, 1/5), ×4, 32 cm⁻¹, 3.0 km/s, 1.7 ps, 2.4%. The modes nearest Γ also stand for the longer waves that the mesh misses, so their shares, and those of the lowest frequencies, depend on the mesh. The four-phonon rates are sampled at random, so the lifetime and share of a mode that is scattered mostly that way can be far off.", "It would be 43% higher without four-phonon scattering, the same with one isotope of each element, and the same by relaxation times, which treat every collision as resisting the flow. Tunnelling between modes gives 76% of it, or 0.66 W/(m K), which is left out of the shares of the heat above. Our own correction for the longest sound waves, which phono3py's mesh samples poorly, gives 4% of the conductivity. In grains of 100 nm, whose walls scatter every phonon, it is 0.86 W/(m K), or 99% as much. That includes 0.66 W/(m K) of tunnelling, which was calculated again with the walls' scattering added to the modes' widths. Of the heat in those grains, tunnelling aside, half is carried below 56 cm⁻¹ and nine tenths below 715, and the lowest three branches carry 51%. With tunnelling, the conductivity within such a grain is 0.87 W/(m K) along a, 0.81 along b and 1.03 along c. Tunnelling isn't calculated again for the mean values without four-phonon scattering and with one isotope of each element, but is held at 0.66 W/(m K).", "By the fitted force constants, the lowest optical mode at Γ is 61 cm⁻¹, with 65% of its kinetic energy on O (24% on O4 and 12% on O9) and 27% on Lu; and the lowest mode of the waves that double the cell, at q = (1, 0, 1/2), is 43 cm⁻¹, with 44% of its kinetic energy on O, 43% on Lu and 13% on P. A mode can be low because its atoms are heavy, so these shares needn't show which atom is held most loosely.", "At 600 K its phonons are strongly damped. Heat then also shifts their frequencies, which is left out, and can change the value by a third or more. The widths and the four-phonon share may be too high, and the conductivity too low, since the crystal has stiff bonds, with phonons up to 1325 cm⁻¹, and where such bonds swing, as in a molecular ion, this method can overstate four-phonon scattering.", "A separate calculation of its harmonic spectrum, by frozen waves, found no imaginary mode at its own wavevectors.", "The remaining notes are on the crystal's structure and ground state.", "The crystal lies 11 meV per atom above another structure of this formula, one from the Materials Project in space group P2_1/m."]}, "run_times": {"this_property": ["Drawing of randomly displaced supercells: 4 s on 4 vCPUs (AMD EPYC).", "r²SCAN single point, 144 runs: from 6 s (78 atoms, 4 k-points) to 49 s (130 atoms, 6 k-points) on 16 vCPUs (Intel Xeon), summing to 44 min.", "r²SCAN single point, 2 runs (78 atoms, 2 k-points): 23 to 26 s each on 4 vCPUs (Intel Xeon).", "r²SCAN DFPT permittivity and Born charges with their ground state (26 atoms, 30 k-points, further k-points of its own for the field's response): 70 s on 16 vCPUs (Intel Xeon).", "phono3py and FourPhonon, phonon Boltzmann transport with three-phonon scattering and randomly sampled four-phonon processes, after a fit of force constants to given forces (26 atoms, 210 three-phonon q-points): 25 min on 16 vCPUs (AMD EPYC).", "Together these used 19 vCPU-hours."]}}